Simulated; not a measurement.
{"formula": "Ca2MnAsO6", "space_group": "P2_1/m", "property": "electric field gradients and quadrupole couplings", "method": {"name": "r²SCAN+U (U = 1.7 eV on Mn)", "program": "dft", "known_error": "In our tests on 74 crystals, none a known magnet or with a U, 83 quadrupole couplings lay typically 10% from the measured ones, but small ones can be far off, and in four salts with nearly degenerate d orbitals Fe's Mössbauer splittings were mostly 1.6 to 3 times too large."}, "notes": ["The gradients are for atoms at rest. Vzz is the tensor's principal value of largest size. A coupling is the size of eQVzz/h, for the isotope's tabulated quadrupole moment Q (Stone, IAEA, INDC(NDS)-0833, 2021). A site's number counts its element's sites in the structure's order.", "The gradients are those of the magnetic state, whose order, uneven filling of the orbitals or slight distortion can give a site a gradient or an asymmetry that the structure's symmetry forbids. Where it makes a site's atoms differ, the largest is given. An NQR line leaves out the hyperfine field of that order, which would split it.", "The remaining notes are on the crystal's structure and ground state.", "In our tests on oxides, the gap in r²SCAN with a U missed measured ones by 0.5 eV on average, and was about as often too wide as too narrow.", "r²SCAN+U can choose the wrong magnetic order, or give one to a crystal that really has none."], "caution": "Some of these results are doubtful; see the notes after them.", "values": {"sites": {"Ca1": {"Vzz_1e21_V_per_m2": -2.69, "asymmetry": 0.16, "isotope": "43Ca", "quadrupole_coupling_size_MHz": 2.66, "highest_NQR_line_MHz": 0.568}, "Ca2": {"Vzz_1e21_V_per_m2": 2.48, "asymmetry": 0.97, "isotope": "43Ca", "quadrupole_coupling_size_MHz": 2.45, "highest_NQR_line_MHz": 0.472}, "Mn": {"Vzz_1e21_V_per_m2": 1.36, "asymmetry": 0.96, "isotope": "55Mn", "quadrupole_coupling_size_MHz": 10.8, "highest_NQR_line_MHz": 2.88}, "As": {"Vzz_1e21_V_per_m2": -10.8, "asymmetry": 0.95, "Vzz_axis": "towards a neighbouring O", "isotope": "75As", "quadrupole_coupling_size_MHz": 81.2, "highest_NQR_line_MHz": 46.3}, "O1": {"Vzz_1e21_V_per_m2": 13.7, "asymmetry": 0.23, "isotope": "17O", "quadrupole_coupling_size_MHz": 8.48, "highest_NQR_line_MHz": 2.52}, "O2": {"Vzz_1e21_V_per_m2": 8.28, "asymmetry": 0.33, "isotope": "17O", "quadrupole_coupling_size_MHz": 5.13, "highest_NQR_line_MHz": 1.51}, "O3": {"Vzz_1e21_V_per_m2": 12.2, "asymmetry": 0.09, "isotope": "17O", "quadrupole_coupling_size_MHz": 7.54, "highest_NQR_line_MHz": 2.26}, "O4": {"Vzz_1e21_V_per_m2": 12.9, "asymmetry": 0.06, "isotope": "17O", "quadrupole_coupling_size_MHz": 8.01, "highest_NQR_line_MHz": 2.4}}}, "structure": {"cell": {"a": 5.401, "b": 7.392, "c": 5.418, "beta": 93.32}, "sites": [["Ca", "2e", 0.0154, 0.25, 0.5419], ["Ca", "2e", 0.503, 0.25, 0.0399], ["Mn", "2a", 0, 0, 0], ["As", "2d", 0.5, 0, 0.5], ["O", "2e", 0.5876, 0.25, 0.4774], ["O", "2e", 0.9335, 0.25, 0.9768], ["O", "4f", 0.2192, 0.0421, 0.2968], ["O", "4f", 0.3196, 0.0395, 0.7619]], "relaxed_in": "r²SCAN+U (U = 1.7 eV on Mn)", "starting_structure": "a calculated one from the Open Quantum Materials Database"}, "ground_state": {"method": "r²SCAN+U", "program": "dft", "energy_above_hull_meV_per_atom": 95, "magnetic_order": "antiferromagnetic"}, "notes_on_the_results": {"notes": ["By Löwdin's projections, As's p orbital along the axis of Vzz holds 0.67 electrons, and the two across it 0.67 each on average. These counts move charge from anions to cations, so they compare only between sites with like neighbours, and to about 0.03 electron. In our tests an imbalance of under 0.2 electron followed the gradient poorly.", "Where the asymmetry is near 1, Vzz's sign and axis say little.", "The remaining notes are on the crystal's structure and ground state.", "The electrons with a U may settle in several states, and this is the lowest that a search found in this cell."]}, "run_times": {"this_property": ["r²SCAN+U single point with electric field gradients (40 atoms, 96 k-points, spin-polarised): 46 s on 16 vCPUs (AMD EPYC).", "r²SCAN+U single point (40 atoms, 96 k-points, spin-polarised): 57 s on 16 vCPUs (AMD EPYC).", "Together these used 27 vCPU-minutes."]}}